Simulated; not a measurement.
{"formula": "Cr4AsP3", "space_group": "Pmm2", "property": "Bader charges", "method": {"name": "r²SCAN, with Bader's analysis of the density", "program": "our DFT code", "known_error": "In our tests on over 100 crystals, our DFT code's and VASP's mean charges of an element differed by 0.01 e in the median, and by about 0.3 e at most, in perchlorates, where our DFT code's match a calculation with all the electrons."}, "notes": ["A Bader charge is not an oxidation state: in a salt it's usually smaller, and in an alloy it also counts how the atoms share the space.", "Our own script averages the atoms' charges, and gives any maximum of the density on a bond between two like atoms of a non-metal or metalloid to those atoms.", "Electrons between the atoms, as in an electride, count as an atom's unless the density has a maximum there.", "The remaining notes are on the crystal's structure and ground state.", "r²SCAN puts the magnetic metals Cr, Fe and Co too low in energy beside many of their compounds, so one that has been made can seem unstable, most of all where that element is among its competing phases.", "r²SCAN can give a metal moments that are too large, or that the real one lacks, and can choose the wrong order.", "r²SCAN's large moments on Cr made several metals' volumes over 5% too large in our tests."], "values": {"mean_charges_e": {"Cr": 1.06, "As": -0.93, "P": -1.1}, "mean_basin_volumes_Å3": {"Cr": 10.2, "As": 21.0, "P": 19.5}}, "structure": {"cell": {"a": 3.556, "b": 5.769, "c": 5.86}, "sites": [["Cr", "2g", 0, 0.2592, 0], ["Cr", "2h", 0.5, 0.2614, 0.4813], ["As", "1a", 0, 0, 0.6534], ["P", "1b", 0, 0.5, 0.3388], ["P", "1c", 0.5, 0, 0.1552], ["P", "1d", 0.5, 0.5, 0.8357]], "relaxed_in": "r²SCAN", "starting_structure": "a calculated one from the Open Quantum Materials Database"}, "ground_state": {"method": "r²SCAN", "program": "our DFT code", "energy_above_hull_meV_per_atom": 17, "magnetic_order": "antiferromagnetic"}, "run_times": {"this_property": ["Our DFT code, r²SCAN single point with Bader charges (16 atoms, 360 k-points, spin-polarised): 52 s on 16 vCPUs (AMD EPYC)."]}}